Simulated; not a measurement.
{"formula": "Y3Ga4Al2", "space_group": "C2/m", "property": "relaxed structure and formation energy", "method": {"name": "r²SCAN", "program": "dft", "known_error": "On alloys and other crystals with few anions or none in our tests, it missed measured formation enthalpies by 0.05 eV per atom and volumes by 1.5% on average."}, "notes": ["A learned potential took the relaxation's first steps, and DFT finished it. No distortion of lower symmetry was looked for, except any that an order of spins or orbitals brings, so the crystal may be unstable against one.", "The hull is built from a list of measured and predicted phases of these elements, in the same method. Most of those were relaxed by a learned potential and then loosely by DFT, which in a few left the potential's cell as it was.", "In our tests the cohesive energies of 22 transition metals missed by 0.4 eV per atom on average, and a compound carries its elements' errors in proportion.", "The states at the Fermi level are averaged over about 0.1 eV.", "A label such as Y1 counts that element's sites, in the structure's order.", "Our list of phases has no other structure of this formula, so none was compared."], "values": {"formation_energy_eV_per_atom": -0.691, "energy_above_hull_meV_per_atom": 18, "cohesive_energy_eV_per_atom": 4.12, "band_gap_eV": 0.0, "states_at_fermi_level_per_eV_per_atom": 0.36, "unenhanced_sommerfeld_coefficient_mJ_per_K2_per_mol_of_atoms": 0.86, "density_g_per_cm3": 5.21, "volume_Å3_per_atom": 21.22, "magnetic_order": "none", "dimensions_of_bonding": 3, "is_polar": false, "nearest_neighbours_Å": {"Ga–Al": 2.44, "Ga–Ga": 2.44, "Y–Ga": 3.14}, "neighbours": {"Y1": "8 Ga (4 at 3.15, 2 at 3.22 and 2 at 3.23 Å) and 4 Al at 3.19 Å", "Y2": "8 Ga at 3.14 to 3.23 Å and 4 Al (1 at 3.17 and 3 at 3.21 Å)", "Ga1": "1 Ga at 2.44 Å, 2 Al at 2.44 Å and 6 Y (2 at 3.17, 3 at 3.20 and 1 at 3.22 Å)", "Ga2": "2 Ga at 2.44 Å, 1 Al at 2.44 Å and 6 Y (1 at 3.14, 2 at 3.15 and 3 at 3.23 Å)", "Al": "3 Ga at 2.44 Å and 6 Y (1 at 3.17, 2 at 3.19 and 3 at 3.21 Å)"}, "lowest_mixture_of_other_formulas": [{"formula": "YGa2", "space_group": "P6/mmm", "share_of_atoms": 0.667, "formation_energy_eV_per_atom": -0.773, "structure_is_from": "the Materials Project"}, {"formula": "YAl2", "space_group": "Fd-3m", "share_of_atoms": 0.333, "formation_energy_eV_per_atom": -0.581, "structure_is_from": "the Materials Project"}], "energy_above_that_mixture_meV_per_atom": 18}, "structure": {"cell": {"a": 11.033, "b": 4.217, "c": 8.402, "beta": 102.25}, "sites": [["Y", "2a", 0, 0, 0], ["Y", "4i", 0.3354, 0, 0.3316], ["Ga", "4i", 0.0585, 0, 0.3923], ["Ga", "4i", 0.2825, 0, 0.9494], ["Al", "4i", 0.3885, 0, 0.722]], "relaxed_in": "r²SCAN", "before_relaxation": {"source": "a calculated one from the Alexandria database", "space_group": "C2/m", "cell": {"a": 10.998, "b": 4.262, "c": 8.437, "beta": 103.29}, "sites": [["Y", "2a", 0, 0, 0], ["Y", "4i", 0.3355, 0, 0.3314], ["Ga", "4i", 0.0585, 0, 0.3919], ["Ga", "4i", 0.2841, 0, 0.9507], ["Al", "4i", 0.3875, 0, 0.7211]]}}, "notes_on_the_results": {"notes": ["The formation energy is relative to hcp Y (ferromagnetic in r²SCAN, unlike the real metal; the moments lower it by about 40 meV per atom), α-Ga and fcc Al.", "The relaxed crystal is itself among the listed phases, one from Alexandria.", "No lower state came from starting with parallel or opposed spins."]}, "run_times": {"relaxation_and_ground_state": ["The learned potential PET-MAD, first guess at the structure, which DFT may not use (9 atoms): 16 s on 4 vCPUs (AMD EPYC).", "r²SCAN single point, 4 runs (9 atoms): from 6 s (200 k-points, light settings) to 15 s (60 k-points, spin-polarised) on 4 vCPUs (AMD EPYC), summing to 41 s.", "r²SCAN single point, 9 runs: from 9 s (9 atoms, 480 k-points) to 69 s (18 atoms, 120 k-points, spin-polarised, light settings) on 16 vCPUs, summing to 4.2 min.", "r²SCAN relaxation (9 atoms, 200 k-points, 6 steps): 42 s on 16 vCPUs (Intel Xeon).", "r²SCAN single point with band energies (9 atoms, 240 k-points, bands at 353 k-points): 21 s on 16 vCPUs (AMD EPYC).", "Together these used 88 vCPU-minutes."]}}